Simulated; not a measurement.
{"formula": "Sr2Cu3Zn", "space_group": "Fmmm", "property": "optical response and colour of a metal", "method": {"name": "r²SCAN", "program": "dft", "known_error": "In our tests on 21 metals, its reflectance near 633 nm missed the measured one by 4 percentage points in the median, but by 19 to 28 in copper, TiN and AuAl₂, and in an earlier test by 38 in VN."}, "notes": ["The spectrum is that of independent particles, without local fields or spin–orbit coupling. The free electrons' damping isn't calculated, but taken as 0.1 eV. The transitions between bands are smeared by 0.1 eV, and their lifetimes, which would smooth peaks and dips, are left out.", "A reflectance is a flat surface's at normal incidence, and the colour is that of its mirror reflection in daylight. They and ε are means over polarisations. The film is free-standing and has that mean ε, and the sunlight is AM1.5G. The sphere is far smaller than the wavelength, and a value for a range is a mean over photon energy.", "r²SCAN puts the filled d bands of Cu too high, so any transitions from them begin too low, in a true metal by some tenths of an eV.", "The lowest plasmon is taken as the first energy at which ε₁ rises through zero with an ε₂ under 2, or under 5 if that zero is sharp. The strongest peak of energy loss can lie far higher."], "structure": {"cell": {"a": 8.665, "b": 8.567, "c": 14.786}, "sites": [["Sr", "8f", 0.25, 0.25, 0.25], ["Sr", "8g", 0.2472, 0, 0], ["Cu", "8i", 0, 0, 0.1651], ["Cu", "16m", 0, 0.2479, 0.0827], ["Zn", "8i", 0, 0, 0.3335]], "relaxed_in": "r²SCAN", "starting_structure": "a calculated one from the Alexandria database"}, "values": {"unscreened_plasma_energy_of_free_electrons_eV": 5.02, "least_unscreened_plasma_energy_over_polarisations_eV": 4.07, "polarisation_of_plasmon_and_onset": "along c", "lowest_plasmon_eV": 6.4, "interband_onset_eV": null, "reflectance_percent": {"450 nm": 52, "550 nm": 61, "633 nm": 62, "650 nm": 61}, "permittivity_at_633_nm": {"ε1": -9.1, "ε2": 10}, "interband_ε2": {"0.5 eV": 48, "0.75 eV": 23, "1 eV": 12, "1.25 eV": 12, "1.5 eV": 20, "2 eV": 9.8, "3 eV": 6.3, "5 eV": 2.2}, "plasmonic_quality_−ε1/ε2_at_633_nm": 0.87, "colour_CIELAB": {"L*": 82, "a*": -2, "b*": 8, "C*": 8}, "sunlight_absorbed_by_an_opaque_piece_percent": 34, "daylight_through_a_10_nm_film_percent": 42, "width_of_hyperbolic_range_eV": 0.0, "absorption_of_a_small_sphere_in_water_um2_per_um3": {"400 to 700 nm": 28, "700 to 1350 nm": 8.6}, "mean_interband_ε2_from_800_to_2500_nm": 20}, "ground_state": {"method": "r²SCAN", "program": "dft", "energy_above_hull_meV_per_atom": 52, "magnetic_order": "none"}, "notes_on_the_results": {"notes": ["The free electrons' plasma energy is 5.02 eV (4.1 along a, 5.3 along b and 5.6 along c). The plasmon is given for light polarised along c, where the crystal conducts best. With the transitions between bands, the lowest plasmon lies at 6.40 eV, where that polarisation's ε₁ rises through zero and ε₂, with the free electrons' part, is 1.3. By axis, the lowest plasmons are: 7.75 eV (a zero at 1.71 eV is too damped) along a, 6.34 eV along b and 6.40 eV along c.", "Up to 8 eV, the mean ε₂ of the transitions between bands has a local peak of 21 at 1.4 eV. For light polarised along c, the ε₂ of the transitions between bands is already over 1 at 0.3 eV, the lowest energy that is looked at, so no onset is given. A clear window, in which it stays under 1 just above the plasmon, is looked for only where the plasmon lies under 5 eV.", "At 633 nm, by axis, ε is 1.2 + 8.2i along a, −14 + 12i along b and −14 + 12i along c. Depending on the polarisation, it reflects 36% along a, 74% along b and 74% along c, a contrast of 38 points.", "Between 0.5 and 5 eV, a small sphere of it in water absorbs with its most prominent peak at 4.72 eV, where its cross-section for each volume is 200 μm² per μm³ and ε is −2.9 + 1.7i for the polarisation that absorbs most. The sphere's plasmon needs ε₁ near −3.5 and a small ε₂.", "From 6.34 eV to 7.74 eV, ε₁ is negative for one polarisation and positive for another, and that is the widest of several such stretches. But to count as hyperbolic it has to be larger in size than ε₂ in both, and no such range is 0.05 eV wide. Within that stretch it comes nearest at 7.32 eV, where ε is −0.35 + 2.0i along a, 0.18 + 1.3i along b and 0.24 + 1.4i along c."]}, "run_times": {"this_property": ["r²SCAN single point with independent-particle optics (12 atoms, 200 k-points, 100-point k-mesh for the optics, 188 bands, k·p interpolation between the k-points): 1.9 min on 4 vCPUs (Intel Xeon)."]}}